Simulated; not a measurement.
{"formula": "La3Gd5O12", "space_group": "I2_12_12_1", "property": "lattice thermal conductivity", "of": {"temperature_K": 600}, "method": {"name": "the phonons' Boltzmann equation with three-phonon, four-phonon and isotope scattering but none by spins, and wave-like tunnelling between branches, on forces from r²SCAN", "program": "The DFT code, phono3py 4.13 and FourPhonon 1.3, with our own scripts for the force constants", "known_error": "In our test of r²SCAN near 300 K on 7 crystals with such strongly damped phonons, it was typically a factor of 1.4 from the measured value, and mostly too low. None of those was a metal or a magnet, or held hydrogen."}, "notes": ["La and Gd are ordered here on sites with like surroundings, over which a real sample may mix them at random. The conductivity is the ordered model's. Scattering by disorder is left out, so the disordered alloy's may be several times lower, above all where it mixes unlike masses.", "The conductivity is a mean over directions, for the perfect lattice as it is at 0 K, whether or not that survives to this temperature.", "The force constants were fitted to the forces in 70 randomly displaced supercells, with Born charges found by perturbation theory with PBEsol, on the crystal as relaxed in that.", "The forces are those of the ferrimagnetic state that was calculated, at 0 K. Heat that the spins carry is left out, and so is their scattering of phonons. That scattering would lower the lattice's part, above all where the spins are disordered. In our test at 300 K, MnF₂, MnO and MnTe, and NiO and Fe₂O₃ with a U, came out at 0.7 to 1.4 times their measured conductivities, but Cr₂O₃ at 3.4 times.", "The strongest bonds set the cubic forces' share, which says little of a loosely held atom.", "The carriers' medians are weighted by the heat that each mode carries, and that of the free path needn't be the product of the other two. These medians follow whichever modes still carry the heat, so more scattering can raise them.", "Branches are counted from the lowest at each wavevector.", "The phonons' mesh has 250 wavevectors, and a listed mode's share of the heat is that of all its equivalent wavevectors together. The modes nearest Γ also stand for the longer waves that the mesh misses, so their shares, and those of the lowest frequencies, depend on the mesh.", "Tunnelling between branches is in the conductivity, and is left out of the shares of the heat and of the medians.", "The grains' walls are taken to scatter every phonon. The values by axis within one grain have the bulk crystal's tunnelling.", "An element's sites are numbered in the order in which the structure lists them.", "The heat capacity and the diffusivity too are the vibrations' alone.", "Wavevectors q are in the reciprocal axes of the conventional cell.", "The remaining notes are on the crystal's structure and ground state.", "The gap in r²SCAN is typically 20 to 30% too narrow, by our tests.", "r²SCAN can choose the wrong magnetic order, or give one to a crystal that really has none."], "caution": "Some of these results are doubtful; see the notes after them.", "structure": {"cell": {"a": 11.013, "b": 11.004, "c": 11.021}, "sites": [["La", "4a", 0.0259, 0, 0.25], ["La", "8d", 0.2456, 0.248, 0.747], ["Gd", "4a", 0.5291, 0, 0.25], ["Gd", "4b", 0.25, 0.0315, 0], ["Gd", "4b", 0.25, 0.5278, 0], ["Gd", "4c", 0, 0.25, 0.4737], ["Gd", "4c", 0, 0.25, 0.9696], ["O", "8d", 0.1031, 0.355, 0.6204], ["O", "8d", 0.1104, 0.1524, 0.1169], ["O", "8d", 0.1187, 0.1044, 0.8536], ["O", "8d", 0.1246, 0.3897, 0.3583], ["O", "8d", 0.1464, 0.1199, 0.3989], ["O", "8d", 0.1462, 0.3803, 0.8935]], "relaxed_in": "r²SCAN", "starting_structure": "a guess, made by putting other elements into another crystal's structure, and relaxing or resizing it with learned potentials"}, "values": {"conductivity_W_per_m_K": 3.5, "conductivity_by_axis_W_per_m_K": {"a": 3.5, "b": 3.4, "c": 3.5}, "isotopically_pure_conductivity_W_per_m_K": 3.5, "conductivity_in_100_nm_grains_W_per_m_K": 2.5, "conductivity_by_axis_within_one_100_nm_grain_W_per_m_K": {"a": 2.5, "b": 2.4, "c": 2.5}, "frequency_below_which_heat_is_carried_in_100_nm_grains_cm-1": {"50%": 53, "90%": 121}, "percent_of_heat_by_the_lowest_three_branches_in_100_nm_grains": 62, "lattice_thermal_diffusivity_mm2_per_s": 1.5, "isochoric_heat_capacity_MJ_per_m3_K": 2.37, "heat_carriers": {"median_free_path_nm": 47, "median_speed_km_per_s": 2.7, "median_lifetime_ps": 15, "percent_of_heat_capacity_that_carries_half_the_heat": 0.39}, "frequency_below_which_heat_is_carried_cm-1": {"50%": 43, "90%": 101}, "percent_of_heat_by_frequency_cm-1": {"0 to 40": 48, "40 to 60": 22, "60 to 80": 15, "80 to 100": 5, "100 to 120": 3, "120 to 140": 3, "over 140": 4}, "percent_of_heat_by_branch": {"1": 27, "2": 23, "3": 24, "4": 5, "5": 1, "6": 1, "7 to 120": 19}, "modes_that_carry_the_most_heat": [{"branch": 3, "at": "q = (0, 0, 1/5)", "equivalent_wavevectors": 2, "frequency_cm-1": 32, "speed_km_per_s": 5.2, "lifetime_ps": 39, "percent_of_heat": 3.5}, {"branch": 3, "at": "q = (0, 1/5, 0)", "equivalent_wavevectors": 2, "frequency_cm-1": 31, "speed_km_per_s": 5.1, "lifetime_ps": 38, "percent_of_heat": 3.4}, {"branch": 3, "at": "q = (1/5, 0, 0)", "equivalent_wavevectors": 2, "frequency_cm-1": 31, "speed_km_per_s": 5.2, "lifetime_ps": 37, "percent_of_heat": 3.3}, {"branch": 3, "at": "q = (1/5, 1/5, 1/5)", "equivalent_wavevectors": 8, "frequency_cm-1": 57, "speed_km_per_s": 5.2, "lifetime_ps": 9.4, "percent_of_heat": 2.6}, {"branch": 3, "at": "q = (0, 1/5, 1/5)", "equivalent_wavevectors": 4, "frequency_cm-1": 46, "speed_km_per_s": 5.2, "lifetime_ps": 16, "percent_of_heat": 2.5}, {"branch": 3, "at": "q = (1/5, 0, 1/5)", "equivalent_wavevectors": 4, "frequency_cm-1": 46, "speed_km_per_s": 5.2, "lifetime_ps": 16, "percent_of_heat": 2.5}, {"branch": 3, "at": "q = (1/5, 1/5, 0)", "equivalent_wavevectors": 4, "frequency_cm-1": 46, "speed_km_per_s": 5.2, "lifetime_ps": 15, "percent_of_heat": 2.4}, {"branch": 1, "at": "q = (1/5, 1/5, 1/5)", "equivalent_wavevectors": 8, "frequency_cm-1": 26, "speed_km_per_s": 2.5, "lifetime_ps": 33, "percent_of_heat": 2.1}], "heat_capacity_weighted_anharmonic_linewidth_percent_of_frequency": 4.6, "cubic_forces_at_classical_thermal_displacements_percent_of_harmonic": 22, "four_phonon_percent_of_heat_carrying_phonons_scattering": 6, "tunnelling_percent_of_conductivity": 22}, "ground_state": {"method": "r²SCAN", "program": "dft", "energy_above_hull_meV_per_atom": 14, "magnetic_order": "ferrimagnetic", "kind_of_order_is_decided_in_this_method": false}, "notes_on_the_results": {"notes": ["The conductivity would be 5% higher without four-phonon scattering, and unchanged in the relaxation-time approximation.", "Our own correction for the longest sound waves, which phono3py's mesh samples poorly, gives 13% of the conductivity.", "Tunnelling isn't calculated again for the mean values without four-phonon scattering, with one isotope of each element and in grains, but is held at 0.76 W/(m K).", "By the fitted force constants, the lowest optical mode at Γ is 71 cm⁻¹, with 75% of its kinetic energy on La (71% on La2) and 20% on Gd; and the lowest mode of the waves that double the cell, at q = (0, 1/2, 1/2), is 47 cm⁻¹, with 54% of its kinetic energy on Gd (21% on Gd4 and 14% on Gd3), 35% on La (26% on La2) and 11% on O.", "At 600 K its phonons are strongly damped. Heat then also shifts their frequencies, which is left out, and can change the value by a third or more.", "A separate calculation of its harmonic spectrum, by frozen waves, found no imaginary mode at its own wavevectors.", "The remaining notes are on the crystal's structure and ground state.", "The magnetic order is undecided, since the lowest states are too close to rank with confidence.", "The gap depends on the order: in r²SCAN and on the same k-points, another state, with opposed spins and no net moment, has a gap that is 0.05 eV wider."]}, "run_times": {"this_property": ["Drawing of randomly displaced supercells: 5 s on 4 vCPUs (Intel Xeon).", "r²SCAN single point, 74 runs (spin-polarised): from 43 s (120 atoms, 2 k-points) to 11 min (200 atoms, 4 k-points) on 16 vCPUs, summing to 3.4 h.", "PBEsol single point (40 atoms, 16 k-points, spin-polarised): 63 s on 4 vCPUs (AMD EPYC).", "PBEsol single point (40 atoms, 72 k-points, spin-polarised): 71 s on 16 vCPUs (AMD EPYC).", "PBEsol relaxation (40 atoms, 16 k-points, spin-polarised, 6 steps): 43 s on 16 vCPUs (AMD EPYC).", "PBEsol single point with band energies, 2 runs (40 atoms, 72 k-points, spin-polarised): 79 s (bands at 23 k-points) and 2.0 min (bands at 38 k-points) on 16 vCPUs (AMD EPYC).", "PBEsol DFPT permittivity and Born charges with their ground state (40 atoms, 3×3×3 k-mesh, spin-polarised): 28 min on 16 vCPUs (AMD EPYC).", "phono3py and FourPhonon, phonon Boltzmann transport with three-phonon scattering and randomly sampled four-phonon processes, after a fit of force constants to given forces (40 atoms, 250 three-phonon q-points): 23 min on 16 vCPUs (AMD EPYC).", "Together these used 70 vCPU-hours."]}}